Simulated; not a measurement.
{"formula": "Ag3UCl8", "space_group": "C222", "property": "electric field gradients and quadrupole couplings", "method": {"name": "r²SCAN+U (U = 1 eV on uranium)", "program": "dft", "known_error": "In our tests on 74 crystals, none a known magnet or with a U, 83 quadrupole couplings lay typically 10% from the measured ones, but small ones can be far off, and in four salts with nearly degenerate d orbitals Fe's Mössbauer splittings were mostly 1.6 to 3 times too large."}, "notes": ["The gradients are for atoms at rest. Vzz is the tensor's principal value of largest size. A coupling is the size of eQVzz/h, for the isotope's tabulated quadrupole moment Q (Stone, IAEA, INDC(NDS)-0833, 2021). A site's number counts its element's sites in the structure's order.", "Spin–orbit coupling is left out, which can move the gradients at and beside U. In our tests it moved some heavy elements' by next to nothing, and Bi's in Bi₂Se₃ by over half.", "The gradients are those of the magnetic state, whose order, uneven filling of the orbitals or slight distortion can give a site a gradient or an asymmetry that the structure's symmetry forbids. Where it makes a site's atoms differ, the largest is given. An NQR line leaves out the hyperfine field of that order, which would split it.", "The remaining notes are on the crystal's structure and ground state.", "The ground state's moments on uranium are the spins alone, without the orbital moments that spin–orbit coupling brings. The real moments on uranium, and their order, may be quite different, or they may vanish.", "In our tests on UO₂, CeO₂ and CeF₃, the gap in r²SCAN+U was about 1 to 3 eV too narrow (against the measured gaps in Chen and Kaltsoyannis, J. Phys. Chem. C 126, 11426, 2022; Lukens et al., Chemical Science, 2023; and Itoh et al., Journal of Luminescence, 2009).", "With spin–orbit coupling a gap in r²SCAN+U is usually too narrow, so it needn't be nearer the real one than the gap without.", "r²SCAN+U can choose the wrong magnetic order, or give one to a crystal that really has none."], "caution": "The crystal's structure or ground state is in some doubt; see the notes after the results.", "values": {"sites": {"Ag1": {"Vzz_1e21_V_per_m2": -14.8, "asymmetry": 0.49}, "Ag2": {"Vzz_1e21_V_per_m2": -5.97, "asymmetry": 0.31}, "U": {"Vzz_1e21_V_per_m2": null}, "Cl1": {"Vzz_1e21_V_per_m2": -13.5, "asymmetry": 0.4, "Vzz_axis": "at 90° to its shortest bond (to Ag)", "isotope": "35Cl", "quadrupole_coupling_size_MHz": 26.6, "highest_NQR_line_MHz": 13.6}, "Cl2": {"Vzz_1e21_V_per_m2": 5.05, "asymmetry": 0.13, "Vzz_axis": "along b (towards a neighbouring U)", "isotope": "35Cl", "quadrupole_coupling_size_MHz": 9.98, "highest_NQR_line_MHz": 5.01}, "Cl3": {"Vzz_1e21_V_per_m2": 6.25, "asymmetry": 0.29, "Vzz_axis": "at 24° to its shortest bond (to U)", "isotope": "35Cl", "quadrupole_coupling_size_MHz": 12.3, "highest_NQR_line_MHz": 6.26}}}, "structure": {"cell": {"a": 9.094, "b": 8.599, "c": 8.786}, "sites": [["Ag", "2a", 0, 0, 0], ["Ag", "4k", 0.25, 0.25, 0.8763], ["U", "2d", 0, 0, 0.5], ["Cl", "4g", 0, 0.284, 0], ["Cl", "4h", 0, 0.2884, 0.5], ["Cl", "8l", 0.2004, -0.0027, 0.7073]], "relaxed_in": "r²SCAN+U (U = 1 eV on uranium)", "starting_structure": "a calculated one from the Alexandria database"}, "ground_state": {"method": "r²SCAN+U", "program": "dft", "energy_above_hull_meV_per_atom": 46, "magnetic_order": "antiferromagnetic", "kind_of_order_is_decided_in_this_method": false}, "notes_on_the_results": {"notes": ["In 10²¹ V/m², Vzz comes out as −12.7 (asymmetry 0.16) at U. That isn't given as a value, since the f shell may be partly filled, and this calculation can't be relied on for which of its orbitals are filled.", "By Löwdin's projections, Cl1's p orbital along the axis of Vzz holds 1.98 electrons, and the two across it 1.80 each on average; Cl2's p orbital along the axis of Vzz holds 1.66 electrons, and the two across it 1.78 each on average; Cl3's p orbital along the axis of Vzz holds 1.70 electrons, and the two across it 1.82 each on average. These counts move charge from anions to cations, so they compare only between sites with like neighbours, and to about 0.03 electron. In our tests an imbalance of under 0.2 electron followed the gradient poorly.", "The remaining notes are on the crystal's structure and ground state.", "The magnetic order is undecided, since the lowest states are too close to rank with confidence.", "The electrons with a U may settle in several states, and this is the lowest that a search found in this cell."]}, "run_times": {"this_property": ["r²SCAN+U single point with electric field gradients (24 atoms, 64 k-points, spin-polarised): 2.6 min on 16 vCPUs (Intel Xeon).", "r²SCAN+U single point (24 atoms, 64 k-points, spin-polarised): 3.2 min on 16 vCPUs (Intel Xeon).", "Together these used 93 vCPU-minutes."]}}